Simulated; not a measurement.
{"formula": "Ca2(O2)F2", "space_group": "C2/m", "property": "electronic permittivity and Born charges", "method": {"name": "HSE06 perturbation theory, with the ions held, on the structure from r²SCAN", "program": "dft", "known_error": "In our tests of HSE06 on 19 crystals without moments, the electronic permittivity was typically 2% from the measured one, and at worst 35% too low."}, "notes": ["The indices and the reflectance, at normal incidence, hold well below the gap and above the vibrations, and the polarisability is by Clausius and Mossotti's relation. A single permittivity is a mean over directions, and the single index and the reflectance follow from the mean electronic permittivity. The principal indices are listed lowest first, and the birefringence is their spread.", "Tensors have x along a and y in the plane of a and b, and a Born tensor is that of the atom at its site's listed position, with a row for each direction of the field.", "The structure's stability wasn't tested in HSE06.", "The remaining notes are on the crystal's structure and ground state.", "The gap in r²SCAN is typically 20 to 30% too narrow, by our tests."], "values": {"electronic_permittivity": 2.47, "refractive_index": 1.57, "principal_refractive_indices": [1.535, 1.558, 1.616], "birefringence": 0.081, "reflectance_below_the_gap": 0.049, "electronic_polarisability_Å3_per_formula_unit": 6.14, "electronic_permittivity_tensor": [[2.55, 0, -0.09], [0, 2.36, 0], [-0.09, 0, 2.49]], "born_charges_e": [{"site": "Ca", "mean": 2.36, "tensor": [[2.38, 0, 0.13], [0, 2.35, 0], [0.1, 0, 2.35]]}, {"site": "O", "mean": -1.11, "tensor": [[-1.19, 0, -0.19], [0, -1.12, 0], [-0.12, 0, -1.01]]}, {"site": "F", "mean": -1.25, "tensor": [[-1.19, 0, 0.06], [0, -1.22, 0], [0.02, 0, -1.34]]}]}, "structure": {"cell": {"a": 6.399, "b": 3.93, "c": 6.289, "beta": 97.87}, "sites": [["Ca", "4i", 0.2046, 0, 0.254], ["O", "4i", 0.4294, 0, 0.5849], ["F", "4i", 0.1573, 0, 0.8716]], "relaxed_in": "r²SCAN", "starting_structure": "a calculated one from the Open Quantum Materials Database"}, "ground_state": {"method": "r²SCAN", "program": "dft", "energy_above_hull_meV_per_atom": 5, "magnetic_order": "none"}, "run_times": {"this_property": ["HSE06 single point (6 atoms, 36 k-points): 5 s on 16 vCPUs (AMD EPYC).", "HSE06 DFPT permittivity and Born charges with their ground state (6 atoms, 36 k-points, further k-points of its own for the field's response): 16 s on 16 vCPUs (AMD EPYC).", "Together these used 5.6 vCPU-minutes."]}}